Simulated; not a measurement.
{"formula": "BaSe2", "space_group": "C2/c", "property": "vacancy", "of": {"defect": "Ba vacancy", "charge": 0}, "method": {"name": "r²SCAN+rVV10 supercell, relaxed in a fixed cell", "program": "dft", "known_error": "In 25 pure metals the vacancy's energy was 0.3 eV from the measured one on average and up to 1.1 eV off, and five vacancies other than O's in compounds with a gap were 0.2 to 1.1 eV too low; no alloy or metallic compound was checked, and of magnetic compounds only two oxides, whose O vacancies were 0.3 and 0.9 eV too high."}, "notes": ["It is in a supercell of 72 atoms that repeats every 14.4 Å.", "In the compound the chemical potential of Ba is at most its element's, and wherever it is lower, the vacancy costs less by as much.", "Only the neutral defect was calculated, though in a crystal with a gap a charged one may cost less."], "caution": "Some of these results are doubtful; see the notes after them.", "structure": {"cell": {"a": 9.775, "b": 4.915, "c": 9.314, "beta": 117.87}, "sites": [["Ba", "4e", 0, 0.1279, 0.25], ["Se", "8f", 0.1567, 0.3711, 0.0271]], "relaxed_in": "r²SCAN+rVV10", "starting_structure": "a measured one from the Crystallography Open Database"}, "values": {"formation_energy_with_its_atom_put_in_its_element_eV": 6.74, "element_as": "bcc Ba (space group Im-3m)", "change_of_net_moment_muB": 0.0}, "ground_state": {"method": "r²SCAN+rVV10", "program": "dft", "energy_above_hull_meV_per_atom": 11, "magnetic_order": "none"}, "notes_on_the_results": {"notes": ["With no atom moved, it would take 7.22 eV in a run without spin, and perhaps far less with spin.", "Relaxing moves the nearest atoms: 8 Se by between 1.95 Å inwards and 0.10 Å outwards. The distances that shorten by 0.4 Å or more, to under 3.6 Å, are 1 Se–Se from 5.07 to 2.38 Å and 1 Se–Se from 4.42 to 3.16 Å.", "The crystal's gap in r²SCAN+rVV10 is 1.03 eV, and the vacancy leaves no level deep in it, and no free electrons or holes.", "A learned potential (PET-OMat) gave DFT its first guess. It also pushed the atoms around this vacancy to look for other minima, and the lowest that it reached in that way led DFT to the form that counts. Such a search can miss a still lower one. Four further starting structures for DFT had a new bond between two of the vacancy's anions. Those gave no clearly lower form. Also relaxed: the same site from a starting structure with bonded anions, 0.16 eV higher (its largest move is Se's 1.85 Å and its shortest new contact is Se–Se at 2.43 Å); the same site from a starting structure with bonded anions, 0.25 eV higher (its largest move is Se's 1.82 Å and its shortest new contact is Se–Se at 2.46 Å); the same site from its first guess, 0.27 eV higher (its largest move is Se's 0.17 Å); the same site from a starting structure with bonded anions, 0.48 eV higher.", "The remaining notes are on the crystal's structure and ground state.", "At its size, the gap in r²SCAN+rVV10 is typically 20 to 40% too narrow, by our tests, and can be under half the real one."]}, "run_times": {"this_property": ["The learned potential PET-OMat, relaxations of a supercell with a vacancy (71 atoms, 1 defect position): 95 s on 16 vCPUs (AMD EPYC).", "r²SCAN+rVV10 relaxation in a fixed cell, 9 runs (4 k-points): from 42 s (71 atoms, 5 steps) to 2.1 min (71 atoms, 17 steps) on 16 vCPUs (AMD EPYC), summing to 11 min.", "r²SCAN+rVV10 single point, 18 runs (71 atoms): from 24 s (4 k-points) to 85 s (4 k-points, spin-polarised) on 16 vCPUs (AMD EPYC), summing to 17 min.", "r²SCAN+rVV10 single point, 2 runs (6 atoms): 6 s (48 k-points) and 8 s (96 k-points) on 4 vCPUs (AMD EPYC).", "Together these used 8.0 vCPU-hours.", "Its runs, timed or not, include those on the perfect crystal, but not any shared ones behind its element's energy."]}}